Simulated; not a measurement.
{"formula": "Ta2Al", "space_group": "P4_2/mnm", "property": "core-level shift in X-ray photoemission", "of": {"line": "Al 2p", "reference": "aluminium, in space group 225"}, "method": {"name": "r²SCAN without spin–orbit coupling, with a core electron lifted to the Fermi level on one atom in a supercell of 60 atoms, and the valence electrons relaxed (ΔSCF). Our own script subtracts the reference crystal's result", "program": "VASP 6.6.1", "known_error": "In our tests on 43 lines of metals it missed the measured shifts by 0.3 eV on average, and Pd's and Pt's in intermetallics were about 0.6 too high."}, "notes": ["The sites of Al are numbered as the structure lists them, and a value without a site is the mean over its atoms.", "A positive shift is a higher binding energy than the reference's. The initial-state part is from the level's depth in the ground state, and the screening part is positive where the hole is screened less well than in the reference. Satellites, vibrations and surfaces are left out.", "The level's depth is from the crystal's own cell, and the screening part from two runs of the supercell with the same settings, with the hole and without. There the hole's atom is a species of its own, and the others may have softer PAW files.", "The reference was calculated at its measured structure."], "caution": "The crystal's structure or ground state is in some doubt; see the notes after the results.", "structure": {"cell": {"a": 9.904, "c": 5.188}, "sites": [["Ta", "4f", 0.3979, 0.3979, 0], ["Ta", "8i", 0.1291, 0.4644, 0], ["Ta", "8j", 0.1814, 0.1814, 0.2518], ["Al", "2a", 0, 0, 0], ["Al", "8i", 0.0664, 0.7377, 0]], "relaxed_in": "r²SCAN", "starting_structure": "a calculated one from the Materials Project"}, "values": {"binding_energy_from_the_fermi_level_eV": 71.63, "binding_energy_shift_eV": -1.07, "initial_state_part_eV": -1.45, "screening_part_eV": 0.38, "binding_energy_from_the_fermi_level_by_site_eV": {"Al1": 71.84, "Al2": 71.58}, "binding_energy_shift_by_site_eV": {"Al1": -0.86, "Al2": -1.12}, "initial_state_part_by_site_eV": {"Al1": -1.21, "Al2": -1.51}, "screening_part_by_site_eV": {"Al1": 0.35, "Al2": 0.38}, "counted_from": "the Fermi level", "reference_counted_from": "the Fermi level"}, "ground_state": {"method": "r²SCAN", "program": "our DFT code", "energy_above_hull_meV_per_atom": 0, "magnetic_order": "none"}, "notes_on_the_results": {"notes": ["The remaining notes are on the crystal's structure and ground state.", "Learned potentials relaxed some other structures of this formula and put them higher, and DFT didn't calculate them, so one may still be lower."]}, "run_times": {"this_property": ["VASP, r²SCAN ground state with its core levels, 2 runs: 12 s (1 atom, 23×23×23 k-mesh) and 6.2 min (30 atoms, 180 k-points) on 16 vCPUs.", "VASP, r²SCAN ΔSCF core-level binding energy from a ground state and a core-hole run, 3 runs: from 77 s (27 atoms, 4×4×4 k-mesh) to 16 min (60 atoms, 3×3×3 k-mesh) on 16 vCPUs, summing to 29 min.", "Together these used 9.4 vCPU-hours.", "Its runs, timed or not, include those on its reference."]}}